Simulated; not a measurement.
{"series": "Capture at the levels of B_Si–C_N in β-Si₃N₄", "what_changes": "the charge", "about": "These values are gathered from the members' own records, and the series may have further members that aren't given here. A pair of members is compared in the methods that have both. The methods disagree on it if two put it in opposite orders, each by more than any stated margin, and it's otherwise too close to tell if one is within that margin. Signs are counted likewise. A percentage is null where the mean size is within the margin. Agreement between methods doesn't show that they're right.", "quantities": [{"quantity": "the level above the valence band, in eV", "methods_and_checks": ["DFT, in supercells of 120 to 224 sites, with the screened hybrid HSE06, r²SCAN with 1/ε∞ of exact exchange (DD-r²SCAN), the middle-range hybrid HISS and plain r²SCAN. Each has its own band edges and its own curves, along the line between the two charges' minima. A small v is a vacancy. HSE06's levels passed their lab check, missing 55 measured ones, mostly in Si, Ge and GaN, by 0.13 eV on average (10% of the gap), while HISS's and r²SCAN's failed it. HSE06's differences within a host missed by 0.14 eV, nearly their own mean size, its only three in oxides were about 0.4 eV too shallow, and no gate oxide or silicon nitride was checked."], "members": [{"member": "(+2/+1)", "note": "Its own record has further notes. It's outside the gap in r²SCAN.", "HSE06": 0.15, "DD-r²SCAN": 0.55, "HISS": 0.56, "r²SCAN": -0.53}, {"member": "(+1/0)", "note": "Its own record has further notes.", "HSE06": 1.16, "DD-r²SCAN": 1.86, "HISS": 1.81, "r²SCAN": 0.59}, {"member": "(0/-1)", "note": "Its own record has further notes.", "HSE06": 1.68, "DD-r²SCAN": 1.95, "HISS": 1.97, "r²SCAN": 0.9}, {"member": "(-1/-2)", "note": "It lies on site 2 of N's 2 kinds (3 Si at a mean 1.74 Å in the crystal). Its own record has further notes.", "HSE06": 3.08, "DD-r²SCAN": 3.76, "HISS": 3.72, "r²SCAN": 2.51}], "agreement": {"margin": 0.03, "all methods": {"on_each_member's_sign": {"agree": 3}, "on_each_pair's_order": {"agree": 6, "disagree": 0}}, "DD-r²SCAN against HSE06": {"on_each_member's_sign": {"agree": 4, "disagree": 0}, "on_each_pair's_order": {"agree": 6, "disagree": 0}, "mean_difference": 0.512, "mean_absolute_difference_as_percent_of_the_mean_size": 33.8, "mean_absolute_difference_in_changes_between_members_as_percent_of_their_mean_size": 16.9}, "HISS against HSE06": {"on_each_member's_sign": {"agree": 4, "disagree": 0}, "on_each_pair's_order": {"agree": 6, "disagree": 0}, "mean_difference": 0.498, "mean_absolute_difference_as_percent_of_the_mean_size": 32.8, "mean_absolute_difference_in_changes_between_members_as_percent_of_their_mean_size": 14.1}, "r²SCAN against HSE06": {"on_each_member's_sign": {"agree": 3}, "on_each_pair's_order": {"agree": 6, "disagree": 0}, "mean_difference": -0.65, "mean_absolute_difference_as_percent_of_the_mean_size": 42.8, "mean_absolute_difference_in_changes_between_members_as_percent_of_their_mean_size": 7.9}}}, {"quantity": "the mean of the two charges' relaxation energies, in eV", "methods_and_checks": ["DFT, in supercells of 120 to 224 sites, with the screened hybrid HSE06, r²SCAN with 1/ε∞ of exact exchange (DD-r²SCAN), the middle-range hybrid HISS and plain r²SCAN. Each has its own band edges and its own curves, along the line between the two charges' minima. A small v is a vacancy. These missed their lab check: 20 in HSE06, mostly in GaN, were too large by 0.17 eV on average (53% of their mean), as an offset and not a factor, though changes within a host were good to 28%."], "members": [{"member": "(+2/+1)", "note": "Its own record has further notes.", "HSE06": 1.52, "DD-r²SCAN": 1.63, "HISS": 1.69, "r²SCAN": 1.3}, {"member": "(+1/0)", "note": "Its own record has further notes. HSE06's, DD-r²SCAN's and r²SCAN's rest on an extended curve.", "HSE06": 1.7, "DD-r²SCAN": 1.88, "HISS": 1.89, "r²SCAN": 1.67}, {"member": "(0/-1)", "note": "Its own record has further notes.", "HSE06": 2.17, "DD-r²SCAN": 2.18, "HISS": 2.39, "r²SCAN": 1.77}, {"member": "(-1/-2)", "note": "It lies on site 2 of N's 2 kinds (3 Si at a mean 1.74 Å in the crystal). Its own record has further notes.", "HSE06": 0.8, "DD-r²SCAN": 0.82, "HISS": 0.84, "r²SCAN": 0.76}], "agreement": {"margin": 0.03, "all methods": {"on_each_member's_sign": {"agree": 4, "disagree": 0}, "on_each_pair's_order": {"agree": 6, "disagree": 0}}, "DD-r²SCAN against HSE06": {"on_each_member's_sign": {"agree": 4, "disagree": 0}, "on_each_pair's_order": {"agree": 6, "disagree": 0}, "mean_difference": 0.08, "mean_absolute_difference_as_percent_of_the_mean_size": 5.2, "mean_absolute_difference_in_changes_between_members_as_percent_of_their_mean_size": 14.0}, "HISS against HSE06": {"on_each_member's_sign": {"agree": 4, "disagree": 0}, "on_each_pair's_order": {"agree": 6, "disagree": 0}, "mean_difference": 0.155, "mean_absolute_difference_as_percent_of_the_mean_size": 10.0, "mean_absolute_difference_in_changes_between_members_as_percent_of_their_mean_size": 13.1}, "r²SCAN against HSE06": {"on_each_member's_sign": {"agree": 4, "disagree": 0}, "on_each_pair's_order": {"agree": 6, "disagree": 0}, "mean_difference": -0.172, "mean_absolute_difference_as_percent_of_the_mean_size": 11.1, "mean_absolute_difference_in_changes_between_members_as_percent_of_their_mean_size": 30.1}}}, {"quantity": "the classical barrier to capturing an electron, in eV, where the level is in the gap and the curves give one under 2.5", "methods_and_checks": ["DFT, in supercells of 120 to 224 sites, with the screened hybrid HSE06, r²SCAN with 1/ε∞ of exact exchange (DD-r²SCAN), the middle-range hybrid HISS and plain r²SCAN. Each has its own band edges and its own curves, along the line between the two charges' minima. A small v is a vacancy. These missed their lab check: half of 16 in HSE06 were 0.12 to 2.3 eV where the measured activation energy is under 0.09, so a high one doesn't show that the real capture is slow."], "members": [{"member": "(+2/+1)", "note": "Its own record has further notes. HSE06's is not found, as the level stops moving."}, {"member": "(+1/0)", "note": "Its own record has further notes. HSE06's is not found, as the level stops moving."}, {"member": "(0/-1)", "note": "Its own record has further notes. HSE06's, DD-r²SCAN's, HISS's and r²SCAN's rest on an extended curve.", "HSE06": 0.04, "HISS": 0.05, "r²SCAN": 0.05}, {"member": "(-1/-2)", "note": "It lies on site 2 of N's 2 kinds (3 Si at a mean 1.74 Å in the crystal). Its own record has further notes."}]}, {"quantity": "the classical barrier to capturing a hole, in eV, where the level is in the gap and the curves give one under 2.5", "methods_and_checks": ["DFT, in supercells of 120 to 224 sites, with the screened hybrid HSE06, r²SCAN with 1/ε∞ of exact exchange (DD-r²SCAN), the middle-range hybrid HISS and plain r²SCAN. Each has its own band edges and its own curves, along the line between the two charges' minima. A small v is a vacancy. These missed their lab check: half of 16 in HSE06 were 0.12 to 2.3 eV where the measured activation energy is under 0.09, so a high one doesn't show that the real capture is slow."], "members": [{"member": "(+2/+1)", "note": "Its own record has further notes."}, {"member": "(+1/0)", "note": "Its own record has further notes. HSE06's, DD-r²SCAN's, HISS's and r²SCAN's rest on an extended curve.", "DD-r²SCAN": 0.02, "HISS": 0.05}, {"member": "(0/-1)", "note": "Its own record has further notes. HSE06's is not found, as the level stops moving."}, {"member": "(-1/-2)", "note": "It lies on site 2 of N's 2 kinds (3 Si at a mean 1.74 Å in the crystal). Its own record has further notes. HSE06's and r²SCAN's rest on an extended curve."}]}]}